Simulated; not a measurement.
{"formula": "K3PaGe2O8", "space_group": "P-3m1", "property": "refractive index and optical absorption", "method": {"name": "r²SCAN by independent particles, moved to HSE06's gap, without excitons, local fields, phonons or spin–orbit coupling", "program": "dft", "known_error": "In our tests on 54 crystals with direct gaps over 1.2 eV, it missed the refractive index measured below the gap by 3% on average, while Abbe numbers were about a quarter too high, and absorption near the edge was often only half the measured."}, "notes": ["If p, d or f levels of Pa form a band edge, spin–orbit coupling mixes them, which can brighten a weak or forbidden transition, though not one that parity forbids. r²SCAN misplaces the f levels of Pa, so the transitions from or to them are unreliable.", "The onsets share the error of HSE06's gap. In our three tests on gaps that end in an empty f level, HSE06 without spin–orbit coupling lay 0 to 1.1 eV above the measured optical gap.", "The remaining notes are on the crystal's structure and ground state.", "Few compounds of Pa have been made, so a missing competing phase is likelier than usual.", "Where empty 5f levels set the gap, that in r²SCAN can be far narrower than a hybrid functional's, and we haven't tested it against measurement."], "caution": "Some of these results are doubtful; see the notes after them.", "values": {"refractive_index_at_long_wavelengths": 1.74, "electronic_permittivity": 3.02, "refractive_index_at_589_nm": 1.76, "refractive_index_at_589_nm_by_polarisation": {"across c": 1.75, "along c": 1.79}, "birefringence_at_long_wavelengths": 0.04, "birefringence_at_589_nm": 0.042, "abbe_number": 40, "onset_of_direct_absorption_at_1_per_μm_eV": 4.77, "onset_above_band_gap_eV": 0.57, "onset_of_direct_absorption_at_10_per_μm_eV": 5.34, "direct_absorption_at_589_nm_per_μm": 0, "efficiency_of_an_ideal_solar_cell_0.5_μm_thick_by_direct_absorption_percent": 0.0}, "structure": {"cell": {"a": 5.866, "c": 7.638}, "sites": [["K", "1a", 0, 0, 0], ["K", "2d", "1/3", "2/3", 0.3056], ["Pa", "1b", 0, 0, 0.5], ["Ge", "2d", "1/3", "2/3", 0.7652], ["O", "2d", "1/3", "2/3", 0.9844], ["O", "6i", 0.1739, 0.8261, 0.6641]], "relaxed_in": "r²SCAN", "starting_structure": "a calculated one from the Alexandria database"}, "ground_state": {"method": "r²SCAN", "program": "dft", "energy_above_hull_meV_per_atom": 42, "magnetic_order": "none"}, "notes_on_the_results": {"notes": ["Every transition is moved up by 1.57 eV, which makes the least direct gap 4.24 eV, as in HSE06. The band gap in HSE06 is 4.21 eV, and without phonons nothing is absorbed between the two.", "The transition across r²SCAN's least direct gap, at L, is forbidden or nearly so: its Kane energy 2|p|²/m is under 0.01 eV. The first transition at that point whose mean Kane energy is 1 eV or more lies 2.94 eV higher.", "Direct absorption that is under 1 per μm, but can still matter in a thick piece, begins at the least direct gap of 4.24 eV.", "The polarisations' onsets lie close together: their spread, from where one reaches 1 per μm to where all do, is 0.01 eV.", "Up to 11 eV, the mean ε₂, smoothed by 0.1 eV, has 7 peaks, of which the lowest in energy and the most prominent are 1.1 at 5.5 eV, 2.6 at 6.3 eV, 2.6 at 7.9 eV and 4.2 at 10.7 eV.", "Spin–orbit coupling, which is left out, narrows the least direct gap by 0.08 eV, and may move the onsets by as much."]}, "run_times": {"this_property": ["HSE06 single point with band energies (14 atoms, 48 k-points, bands at 4 k-points): 72 s on 16 vCPUs (Intel Xeon).", "r²SCAN single point with independent-particle optics (14 atoms, 100 k-points, 117 bands, k·p interpolation between the k-points): 61 s on 4 vCPUs (Intel Xeon).", "r²SCAN single point with independent-particle optics (14 atoms, 100 k-points, 1 k-point for the optics, 36 empty bands): 24 s on 4 vCPUs (Intel Xeon).", "Together these used 25 vCPU-minutes."]}}